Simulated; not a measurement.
{"formula": "Ag2Cu3Cl8", "space_group": "C2/m", "property": "magnetic ordering temperature, exchange couplings and magnons", "method": {"name": "r²SCAN+U (U = 3 eV on Cu) fit to collinear orders' energies, with a classical Monte Carlo", "program": "The DFT code and UppASD 6.0.2", "known_error": "Our tests had too few crystals with such spins to give its error."}, "notes": ["These values belong to the calculated collinear order, which may well not be the real one, and another order would have others.", "The couplings are from the energies of collinear orders, with the relaxed crystal held. 21 runs were made, in cells of up to 26 atoms. The k-meshes have 36 to 72 points.", "Without a U, this fit gave KCuF₃ five times its measured temperature, so with spins on Cu its temperatures may be far too high.", "The model leaves out anisotropy, which can hold a collinear order against a small gain.", "The Curie–Weiss temperature is much rougher than an ordering temperature, and can have the wrong sign where couplings compete.", "A coupling's neighbours are the number of such pairs that an atom of its first site has, on average.", "With the same couplings, quantum spins S would have mean-field and Curie–Weiss temperatures (S + 1)/S times as large as these classical ones.", "With a U the couplings and magnons may still be too strong. Classical spins order too low, which can hide that in the temperature.", "An element's sites are numbered as they come in the structure.", "The remaining notes are on the crystal's structure and ground state.", "In our tests on five chlorides and bromides, the gap in r²SCAN with a U was up to 1.5 eV too narrow.", "r²SCAN+U can choose the wrong magnetic order, or give one to a crystal that really has none.", "Where Cu is beyond divalent, the gap and the moments can be false: r²SCAN with a U gave both to LaCuO₃, whose films are paramagnetic metals (Wang et al., arXiv:2504.07369, 2025)."], "caution": "Some of these results are doubtful; see the notes after them.", "structure": {"cell": {"a": 12.454, "b": 6.788, "c": 6.913, "beta": 94.12}, "sites": [["Ag", "4i", 0.2838, 0, 0.8929], ["Cu", "2a", 0, 0, 0], ["Cu", "4h", 0, 0.2468, 0.5], ["Cl", "4i", 0.1087, 0, 0.3946], ["Cl", "4i", 0.3873, 0, 0.58], ["Cl", "8j", 0.1096, 0.2368, 0.8803]], "relaxed_in": "r²SCAN+U (U = 3 eV on Cu)", "starting_structure": "a calculated one from the Alexandria database"}, "values": {"neel_temperature_K": null, "mean_field_temperature_K": null, "curie_weiss_temperature_K": 4.0, "model_keeps_the_order": false, "magnon_bandwidth_meV": null, "mean_spins_with_what_they_induce_μB": {"Cu1": 1.0, "Cu2": 1.0}, "chief_couplings": [{"pair": "Cu2–Cu2", "distance_Å": 3.35, "neighbours": 1, "spins": "parallel", "J_meV": 8.3}, {"pair": "Cu2–Cu2", "distance_Å": 3.44, "neighbours": 1, "spins": "opposed", "J_meV": 6.1}, {"pair": "Cu2–Cu2", "distance_Å": 6.23, "neighbours": 2, "spins": "half opposed", "J_meV": -0.19}, {"pair": "Cu2–Cu2", "distance_Å": 6.79, "neighbours": 2, "spins": "opposed", "J_meV": -4.7}, {"pair": "Cu2–Cu2", "distance_Å": 7.09, "neighbours": 4, "spins": "half opposed", "J_meV": 0.07}, {"pair": "Cu1–Cu2", "distance_Å": 3.84, "neighbours": 4, "spins": "opposed", "J_meV": -0.12}, {"pair": "Cu1–Cu2", "distance_Å": 6.17, "neighbours": 4, "spins": "parallel", "J_meV": 0.14}, {"pair": "Cu1–Cu2", "distance_Å": 7.11, "neighbours": 4, "spins": "half opposed", "J_meV": 0.13}, {"pair": "Cu1–Cu1", "distance_Å": 6.79, "neighbours": 2, "spins": "opposed", "J_meV": -3.9}]}, "ground_state": {"method": "r²SCAN+U", "program": "dft", "energy_above_hull_meV_per_atom": 27, "magnetic_order": "antiferromagnetic"}, "notes_on_the_results": {"notes": ["They are fitted to E = −Σ J e·e over pairs of unit vectors, so a positive J favours parallel spins. There are 12 couplings, out to 7.1 Å, which take in those of longer bonds. Of the couplings, 3 are too small to tell from none, and taken as none. The fit misses the energies by 0.08 meV per spin, where those energies span 15 meV per spin.", "All of one atom's couplings add up to: Cu1 +8.85, Cu2 +12.1 meV. In such a sum each counts as positive where it favours this order. In the model, parallel spins lie 5.0 meV per spin above this order, with the structure held.", "Cooled in UppASD, the model ends in a spiral or canted state, 0.22 meV per spin below this order. That gain is 3.8% of the cooled state's energy. In that state the Cu2–Cu2 pairs at 3.35 Å that are parallel in this order have a mean cosine of +0.71, and the Cu2–Cu2 pairs at 3.44 Å that are opposed in this order have a mean cosine of −0.28.", "In a classical Monte Carlo (UppASD) the cooled state orders at 8.2 K, against 50 K in mean field. Since that state isn't the collinear order that was calculated, neither of its temperatures is given as a value. In one direction its order has next to no stiffness, since its layers or chains are hardly coupled or since couplings cancel, and a lone layer or chain of such spins never quite orders. So the Monte Carlo's figure is only an estimate: the temperature at which the order spreads across the finite sample that was simulated, or across one of its layers. Whether and where the real crystal orders would depend on its anisotropy and on quantum fluctuations, which are left out."]}, "run_times": {"this_property": ["r²SCAN+U single point, 18 runs (26 atoms, 36 k-points, spin-polarised): 24 to 63 s each on 16 vCPUs (Intel Xeon), summing to 11 min.", "r²SCAN+U single point, 3 runs (13 atoms, 72 k-points, spin-polarised): 37 to 60 s each on 4 vCPUs (Intel Xeon), summing to 2.2 min.", "UppASD, classical Heisenberg Monte Carlo temperature scan with the model's ground state (6 spins and 46 couplings per cell, supercells of some thousands of spins): 40 s on 16 vCPUs (AMD EPYC).", "Together these used 3.2 vCPU-hours."]}}